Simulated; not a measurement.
{"formula": "Cs3AuGe4", "space_group": "Pmmn", "property": "Bader charges", "method": {"name": "r²SCAN, with Bader's analysis of the density", "program": "our DFT code", "known_error": "In our tests on over 100 crystals, our DFT code's and VASP's mean charges of an element differed by 0.01 e in the median, and by about 0.3 e at most, in perchlorates, where our DFT code's match a calculation with all the electrons."}, "notes": ["A Bader charge is not an oxidation state: in a salt it's usually smaller, and in an alloy it also counts how the atoms share the space.", "Our own script averages the atoms' charges, and gives any maximum of the density on a bond between two like atoms of a non-metal or metalloid to those atoms.", "The values leave out spin–orbit coupling.", "The remaining notes are on the crystal's structure and ground state.", "In an intermetallic compound, boride, carbide or silicide of a transition metal, the gap in r²SCAN can be too wide as well as too narrow.", "With spin–orbit coupling a gap in r²SCAN is usually too narrow, so it needn't be nearer the real one than the gap without."], "values": {"mean_charges_e": {"Cs": 0.74, "Au": -0.72, "Ge": -0.38}, "mean_basin_volumes_Å3": {"Cs": 41.8, "Au": 30.9, "Ge": 34.0}}, "structure": {"origin_choice": 2, "cell": {"a": 7.268, "b": 13.158, "c": 6.162}, "sites": [["Cs", "2a", 0.25, 0.25, 0.0675], ["Cs", "4e", 0.25, 0.0159, 0.6572], ["Au", "2b", 0.25, 0.75, 0.8027], ["Ge", "4e", 0.25, 0.6461, 0.1658], ["Ge", "4f", 0.5636, 0.25, 0.564]], "relaxed_in": "r²SCAN", "starting_structure": "a measured one from the Crystallography Open Database"}, "ground_state": {"method": "r²SCAN", "program": "our DFT code", "energy_above_hull_meV_per_atom": 0, "magnetic_order": "none"}, "run_times": {"this_property": ["Our DFT code, r²SCAN single point with Bader charges (16 atoms, 64 k-points): 56 s on 4 vCPUs (AMD EPYC)."]}}